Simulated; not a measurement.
{"formula": "CoP2", "space_group": "P2_1/c", "property": "each d shell's own U and V, and the gap and moments with them", "method": {"name": "linear response for U and V, starting from the crystal as relaxed in r²SCAN", "program": "dft", "settings": {"element": "Co"}, "run_in": "PBEsol+U+V", "as_run": ["The DFT code calculated U and V by linear response in PBEsol, without spin and with no atom moved, and repeated that until they were self-consistent."], "by_quantity": ["band gap: PBEsol with its own U and V"], "in_general": "U, the repulsion within a d shell, and V, that with the ligands' p shells, come from their occupations' response to shifted levels, self-consistently in PBEsol, on the ground state's structure and magnetic order. A U belongs to its functional and orbitals, here the 2+ ions'. Gaps missed measured ones by 0.7 eV on average. A 3d oxide's valence top can be falsely O p, as in LiCoO₂. The DFT code calculates the states, their responses and each U and V. Our own scripts take means, gaps and orbitals' shares from its outputs, and the middle of any V that it gives only as a range.", "caveats": ["U and V are calculated, but the orbitals on which they act were chosen here partly for giving gaps nearer to some measured ones, perhaps including this crystal's."]}, "notes": ["The DFT code calculated U and V by linear response in PBEsol, without spin and with no atom moved, and repeated that until they were self-consistent."], "values": {"mean_U_by_linear_response_in_eV": 9.05, "mean_V_to_the_ligands_by_linear_response_in_eV": 0.56, "band_gap_by_PBEsol+U+V_in_eV": 0, "largest_moment_of_an_atom_by_PBEsol+U+V_in_μB": 0, "d_share_of_the_valence-band_top_by_PBEsol+U+V_in_%": null}, "structure": {"cell": {"a": 5.519, "b": 5.523, "c": 5.586, "beta": 114.34}, "sites": [["Co", "4e", 0.2279, 0.0019, 0.2123], ["P", "4e", 0.1607, 0.1279, 0.8187], ["P", "4e", 0.3424, 0.6262, 0.1327]], "relaxed_in": "r²SCAN", "starting_structure": "a measured one from the Crystallography Open Database"}, "notes_on_the_results": {"notes": ["U: Co 9.05 eV. V: Co–P 0.63 eV at 2.19 Å and 0.49 eV at 2.28 Å, with 0.53 to 0.60 eV at lengths between.", "Raising the d levels of one Co atom drives electrons out of its shell at 0.457 per eV with the potential held, and at 0.0933 once the other electrons have responded. U is roughly the difference of those two rates' reciprocals.", "Occupations of the natural d orbitals, out of 1: Co, 7.93 electrons, 0.94 × 2, 0.90, 0.63, 0.57 of each spin.", "Band gap: U and V give none, the same U alone gives none, and plain PBEsol gives 0.45 eV. A U lowers any orbital that bonding has more than half filled, even a formally empty one, and so can narrow a gap.", "Within 0.3 eV of the Fermi level the states are 63% P p and 27% Co d. Here d is counted on the 2+ ions' orbitals.", "The run has no spin, as the ground state has no moments, so its U can't open a Mott gap."]}, "run_times": {"this_calculation": ["PBEsol+U+V self-consistent Hubbard parameters by DFPT with ground states and bands (12 atoms, 108 k-points, 4-point q-mesh): 5.0 min on 16 vCPUs (AMD EPYC)."]}}